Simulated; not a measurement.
{"formula": "TaPt2Zn", "space_group": "P4/mmm", "property": "Bader charges", "method": {"name": "r²SCAN, with Bader's analysis of the density", "program": "our DFT code", "known_error": "In our tests on over 100 crystals, our DFT code's and VASP's mean charges of an element differed by 0.01 e in the median, and by about 0.3 e at most, in perchlorates, where our DFT code's match a calculation with all the electrons."}, "notes": ["A Bader charge is not an oxidation state: in a salt it's usually smaller, and in an alloy it also counts how the atoms share the space.", "Our own script averages the atoms' charges, and gives any maximum of the density on a bond between two like atoms of a non-metal or metalloid to those atoms.", "Electrons between the atoms, as in an electride, count as an atom's unless the density has a maximum there.", "The values leave out spin–orbit coupling."], "values": {"mean_charges_e": {"Ta": 1.29, "Pt": -0.93, "Zn": 0.57}, "mean_basin_volumes_Å3": {"Ta": 13.0, "Pt": 18.5, "Zn": 10.6}}, "structure": {"cell": {"a": 2.84, "c": 7.516}, "sites": [["Ta", "1a", 0, 0, 0], ["Pt", "2h", 0.5, 0.5, 0.261], ["Zn", "1b", 0, 0, 0.5]], "relaxed_in": "r²SCAN", "starting_structure": "a calculated one from the Alexandria database"}, "ground_state": {"method": "r²SCAN", "program": "our DFT code", "energy_above_hull_meV_per_atom": 0, "magnetic_order": "none"}, "run_times": {"this_property": ["Our DFT code, r²SCAN single point with Bader charges (4 atoms, 3,468 k-points): 25 s on 4 vCPUs (AMD EPYC)."]}}